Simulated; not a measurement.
{"formula": "RhSbTe", "space_group": "P2_13", "property": "refractive index and optical absorption", "method": {"name": "r²SCAN by independent particles, moved to HSE06's gap, without excitons, local fields, phonons or spin–orbit coupling", "program": "dft", "known_error": "In our tests on 54 crystals with direct gaps over 1.2 eV, it missed the refractive index measured below the gap by 3% on average, while Abbe numbers were about a quarter too high, and absorption near the edge was often only half the measured."}, "notes": ["If p, d or f levels of Sb and Te form a band edge, spin–orbit coupling mixes them, which can brighten a weak or forbidden transition, though not one that parity forbids.", "The onsets share the error of HSE06's gap. In our tests on 13 compounds of Ru, Rh or Os without moments, to which it gave under 2.3 eV, HSE06's gap was always wider than the measured one, by 0.35 eV on average.", "Coordinates of k are in the reciprocal axes of the conventional cell."], "caution": "Some of these results are doubtful; see the notes after them.", "values": {"refractive_index_at_long_wavelengths": 4.62, "electronic_permittivity": 21.4, "refractive_index_at_589_nm": 5.33, "abbe_number": null, "onset_of_direct_absorption_at_1_per_μm_eV": 1.0, "onset_above_band_gap_eV": 0.25, "onset_of_direct_absorption_at_10_per_μm_eV": 1.36, "direct_absorption_at_589_nm_per_μm": 44, "efficiency_of_an_ideal_solar_cell_0.5_μm_thick_by_direct_absorption_percent": 20.4}, "structure": {"cell": {"a": 6.448}, "sites": [["Rh", "4a", 0.0021, 0.0021, 0.0021], ["Sb", "4a", 0.6266, 0.6266, 0.6266], ["Te", "4a", 0.3738, 0.3738, 0.3738]], "relaxed_in": "r²SCAN", "starting_structure": "a calculated one from the Materials Project"}, "ground_state": {"method": "r²SCAN", "program": "dft", "energy_above_hull_meV_per_atom": 0, "magnetic_order": "none"}, "notes_on_the_results": {"notes": ["Every transition is moved up by 0.22 eV, which makes the least direct gap 0.99 eV, as in HSE06. The band gap in HSE06 is 0.75 eV, and without phonons nothing is absorbed between the two.", "The transition across r²SCAN's least direct gap, at a point near k = (0.22, 0.05, 0), is weak: its Kane energy 2|p|²/m is 0.32 eV, as a mean over polarisations. The first transition at that point whose mean Kane energy is 1 eV or more lies 2.46 eV higher.", "Up to 8 eV, the mean ε₂, smoothed, has a peak of 29 at 2.4 eV.", "Light of 589 nm lies above the direct gap, so the index there is the real part of a complex one, which we haven't tested and which can change fast with the wavelength. The index doesn't rise from 656 nm to 486, where it is 6.25 and 4.53, so it has no Abbe number.", "Sunlight (AM1.5G) offers 57.9 mA/cm² above the band gap of 0.75 eV, of which a film 500 nm thick on a mirror, with no reflection at its front, absorbs 48.0 by direct transitions. With only the radiative loss of a perfect absorber with that gap, a film's efficiency would be 20.4%.", "The remaining notes are on the crystal's structure and ground state.", "Without spin–orbit coupling, a narrow gap in r²SCAN of a compound of Sb, Te, Hg or Tl can be too wide as well as too narrow."]}, "run_times": {"this_property": ["HSE06 single point with band energies (12 atoms, 54 k-points, bands at 5 k-points): 58 s on 16 vCPUs (AMD EPYC).", "HSE06 single point (12 atoms, 54 k-points): 30 s on 16 vCPUs (AMD EPYC).", "r²SCAN single point with independent-particle optics, 2 runs (12 atoms, 128 k-points): 27 s (1 k-point for the optics, 38 empty bands) and 8.2 min (71 empty bands) on 4 vCPUs (AMD EPYC).", "Together these used 58 vCPU-minutes."]}}